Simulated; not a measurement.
{"guest": "Nb", "face": "IrAl(110)", "about": "Nb in place of Al, from the face inwards. That bears on whether it gathers at the face of a growing film of IrAl, or is buried in it. The face was cut from the crystal with a = 3.01 Å, with Al and Ir outermost.", "method": "Plane-wave PAW DFT in VASP 6.6.1, with its usual datasets at 450 eV. rev-vdW-DF2 made the structures, from the proposals of the learned potential PET-MAD. RPBE, BEEF-vdW and r²SCAN+rVV10 are single points on those, with all lengths scaled to each one's own lattice. The face is an ideal one, in a small cell with no other defect, and energies are electronic unless they say otherwise. The slab is Al24Ir24, 10.8 Å thick with its lowest 16 atoms held, in a cell of 0.51 nm² by 24.1 Å. Its k-mesh is 3×3 for structures and 5×5 for energies, which are extrapolated from a Gaussian smearing of 0.2 eV, and have a dipole correction. The slab's runs have no spin, and each state was tested for a magnet from one start in rev-vdW-DF2. Against rev-vdW-DF2's, lengths are +0.8% in RPBE, +0.5% in BEEF-vdW, -0.5% in r²SCAN+rVV10. The guest is counted from solid Nb, and the atom that it replaces from solid Al, which needn't be in equilibrium with this compound.", "search": "One Al atom was replaced in each of 3 of its planes. At each site, PET-MAD relaxed 32 starts up to 1.5 Å off the site, and DFT the lowest one or two that stayed within 2.4 Å of it and left the other atoms on theirs. Any structure in which whole planes of the film had slid was set aside, even if lower, since these values are for the unfaulted film. The guest may be lower between the atoms, on top of the face, or where a neighbour has filled the site, none of which is sought here, and nor is any barrier.", "known_errors": ["Our check against measurements, mostly quoted ones, had only lone atoms in pure metals, with no halogen and only two on a lattice site. It added the interstitials' zero-point energies. For the deepest H's energy against the enthalpy of solution in the bulk, in 14 cases (H), rev-vdW-DF2 was off by a mean 0.11 eV (24% of their mean size), and by 21% in the changes between them, which met our mark. The first figure is 42% in RPBE, 52% in BEEF-vdW and 23% in r²SCAN+rVV10. For the face's state against the deepest, beside the enthalpy of segregation, in 15 cases (C, S, Si and H), rev-vdW-DF2 was off by a mean 0.29 eV (23% of their mean size), and by 56% in the changes between them, which missed our mark. The first figure is 25% in RPBE, 25% in BEEF-vdW and 30% in r²SCAN+rVV10. Those on a lattice site were off by 0.70 eV (50%) and 0.75 eV (79%), against measurements that we had marked beforehand as weak.", "In random samples, the differences between a case's states and tops moved by a mean 0.01 eV (1% of their mean size) and at most 0.10 eV, in 174 cases, with two more k-points each way in rev-vdW-DF2. Lone atoms' formation energies then moved by a mean 0.01 eV (1% of their mean size) and at most 0.14 eV, in 171 cases. The Bader charges' grid wasn't tested.", "Our DFT code, a second code with its own datasets, differed on the energies between states and tops by a mean 0.02 eV (1% of their mean size) and at most 0.14 eV, in 122 cases, and in r²SCAN+rVV10 by a mean 0.02 eV (1% of their mean size) and at most 0.15 eV, in 122 cases. It didn't repeat the formation energies.", "On lattice sites, a larger slab moved those differences in rev-vdW-DF2 by a mean 0.11 eV (13% of their mean size) and at most 0.53 eV, in 18 cases, and the formation energies by a mean 0.09 eV (5% of their mean size) and at most 0.59 eV, in 20 cases.", "Between the atoms, a larger slab moved those differences in rev-vdW-DF2 by a mean 0.08 eV (4% of their mean size) and at most 0.37 eV, in 9 cases, and the formation energies by a mean 0.05 eV (4% of their mean size) and at most 0.20 eV, in 9 cases.", "With three times the starts, on the same potential, 1 of 119 states and 1 of 15 tops were new or over 0.05 eV lower."], "sites": [{"site_under_the_outermost_atoms_Å": 0.0, "the_guest_lies": "in the site", "formation_energy_eV": {"rev-vdW-DF2": 0.95, "RPBE": 0.84, "BEEF-vdW": 0.96, "r²SCAN+rVV10": 0.9, "range": "0.12 eV, 13% of their mean size", "signs": "agree"}, "energy_over_that_at_4.4_Å_eV": {"rev-vdW-DF2": -0.65, "RPBE": -0.7, "BEEF-vdW": -0.68, "r²SCAN+rVV10": -0.9, "range": "0.25 eV, 34% of their mean size", "signs": "agree"}, "in_rev-vdW-DF2": {"move_off_the_site_Å": 0.02, "height_over_the_clean_face's_outermost_atoms_Å": -0.02, "nearest_neighbours_Å": {"Ir": [2.65, 2.65, 2.65, 2.65, 2.72, 2.72], "Al": [2.99, 2.99, 3.08, 3.08]}, "bader_charge_e": 1.33, "largest_move_of_a_film_atom_Å": 0.14, "it_and_its_neighbours_Å": "Nb 0.00 0.00 -0.02; Ir -2.50 -0.86 -0.23; Ir 0.02 -2.64 -0.23; Ir -0.02 2.64 -0.23; Ir 2.50 0.86 -0.23; Ir -1.22 0.87 -2.29; Ir 1.23 -0.87 -2.29; Al -2.44 1.72 0.13; Al 2.44 -1.72 0.13; Al -1.24 -1.76 -2.23; Al 1.24 1.76 -2.23"}}, {"site_under_the_outermost_atoms_Å": 2.2, "the_guest_lies": "in the site", "formation_energy_eV": {"rev-vdW-DF2": 0.95, "RPBE": 0.9, "BEEF-vdW": 1.01, "r²SCAN+rVV10": 1.05, "range": "0.15 eV, 15% of their mean size", "signs": "agree"}, "energy_over_that_at_4.4_Å_eV": {"rev-vdW-DF2": -0.65, "RPBE": -0.64, "BEEF-vdW": -0.64, "r²SCAN+rVV10": -0.74, "range": "0.10 eV, 15% of their mean size", "signs": "agree"}, "in_rev-vdW-DF2": {"move_off_the_site_Å": 0.14, "height_over_the_clean_face's_outermost_atoms_Å": -2.11, "nearest_neighbours_Å": {"Ir": [2.52, 2.52, 2.64, 2.64, 2.64, 2.64, 2.78, 2.78], "Al": [2.99, 2.99]}, "bader_charge_e": 1.49, "largest_move_of_a_film_atom_Å": 0.15, "it_and_its_neighbours_Å": "Nb 0.00 0.00 -2.11; Ir -1.26 0.89 -0.11; Ir 1.26 -0.89 -0.11; Ir -2.48 -0.88 -2.31; Ir 0.00 -2.63 -2.31; Ir 0.00 2.63 -2.31; Ir 2.48 0.88 -2.31; Ir -1.24 0.87 -4.43; Ir 1.24 -0.88 -4.43; Al -2.44 1.72 -2.21; Al 2.44 -1.72 -2.21"}}, {"site_under_the_outermost_atoms_Å": 4.4, "the_guest_lies": "in the site", "formation_energy_eV": {"rev-vdW-DF2": 1.6, "RPBE": 1.54, "BEEF-vdW": 1.65, "r²SCAN+rVV10": 1.8, "range": "0.26 eV, 16% of their mean size", "signs": "agree"}, "in_rev-vdW-DF2": {"move_off_the_site_Å": 0.08, "height_over_the_clean_face's_outermost_atoms_Å": -4.31, "nearest_neighbours_Å": {"Ir": [2.58, 2.58, 2.63, 2.63, 2.63, 2.63, 2.69, 2.69], "Al": [3.0, 3.0, 3.05, 3.05, 3.09, 3.09]}, "bader_charge_e": 1.5, "largest_move_of_a_film_atom_Å": 0.15, "it_and_its_neighbours_Å": "Nb 0.00 0.00 -4.31; Ir -1.25 0.88 -2.23; Ir 1.25 -0.88 -2.23; Ir 2.48 0.88 -4.39; Ir 0.00 -2.63 -4.39; Ir 0.00 2.63 -4.39; Ir -2.48 -0.88 -4.39; Ir 1.24 -0.87 -6.53; Ir -1.24 0.88 -6.53; Al 2.45 -1.73 -4.35; Al -2.45 1.73 -4.35; Al 1.24 1.75 -2.15; Al -1.24 -1.75 -2.15; Al -1.23 -1.75 -6.54; Al 1.23 1.75 -6.54"}}], "run_times": ["rev-vdW-DF2 single points on a crystal at several volumes in VASP, 3 runs (1 to 2 atoms): 364 to 395 s each on 16 vCPUs (AMD EPYC).", "RPBE single points on a crystal at several volumes in VASP, 3 runs (1 to 2 atoms): 19 to 25 s each on 16 vCPUs (AMD EPYC, Intel Xeon).", "BEEF-vdW single points on a crystal at several volumes in VASP, 3 runs (1 to 2 atoms): 347 to 438 s each on 16 vCPUs (AMD EPYC).", "r²SCAN+rVV10 single points on a crystal at several volumes in VASP, 3 runs (1 to 2 atoms): 96 to 107 s each on 16 vCPUs (AMD EPYC).", "a search with the learned potential PET-MAD, 4 runs (48 atoms): 38 to 47 s each on 16 vCPUs (AMD EPYC, Intel Xeon).", "rev-vdW-DF2 relaxation of a slab in VASP, with the learned potential PET-MAD choosing the steps, 5 runs (48 atoms): 327 to 588 s each on 16 vCPUs (AMD EPYC).", "rev-vdW-DF2 single point on a slab in VASP, with Bader's charges by critic2, 4 runs (48 atoms): 340 to 478 s each on 16 vCPUs (AMD EPYC).", "RPBE, BEEF-vdW and r²SCAN+rVV10 single points on a slab in VASP, 4 runs (48 atoms): 1,312 to 1,588 s each on 16 vCPUs (AMD EPYC, Intel Xeon).", "rev-vdW-DF2 test for spin in VASP, 4 runs (48 atoms): 534 to 1,041 s each on 16 vCPUs (AMD EPYC, Intel Xeon)."]}